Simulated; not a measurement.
{"material": "amorphous Y₀.₈Zn₀.₂O₁.₄ on GaN", "family": "amorphous insulators on GaN and silicon carbide", "design": {"channel": "GaN", "host": "Y", "guest": "Zn", "share": 0.2, "nitrogen": 0}, "what": "one periodic stack of amorphous Y₀.₈Zn₀.₂O₁.₄ and GaN(0001), with two interfaces", "formula": "Ga120Y36Zn9H18N120O72", "method": "Quenched from the melt with the learned potential PET-MAD, and partly relaxed in r²SCAN with the channel's inner planes held. The barriers use this stack's line-up, HSE06 edges for the channel, and dielectric-dependent PBE0 edges for the vibrating glass. The channel is two mirrored halves, whose backs are capped with hydrogen and face each other across a gap.", "check_against_measurements": {"summary": "Barriers for holes were compared with 18 photoemission values from three groups, mostly of simple oxides on GaN. A change of insulator within one group's values was 0.63 eV off, against 1.03 eV for predicting no change, but among the metal oxides alone it was hardly better than predicting no change. Barriers for electrons failed the same check (1.6 eV off, no better than no change), and oxynitrides, the interface's own dipole and the other properties are unchecked.", "properties": {"barrier for holes": {"bar": "missed, with an error in a change of 0.63 eV, where 0.5 was allowed and predicting no change gives 1.03", "least_change_taken_as_resolved": "0.65 eV"}}, "failed": {"barrier for electrons": "an error in a change of 1.63 eV, against a bar of 0.50 and 1.60 for predicting no change"}}, "known_limit": "Against 12 measured cases on GaN and SiC, ten of this method's conduction edges were within about 0.8 eV, as often high as low. MgO's was about 3 eV too low, and that of an oxide of Al and Ti 1.5 eV too high. So a change in the barrier for electrons between insulators was no better than predicting none.", "caveats": ["By our own rule, a cell is partly crystallised if its cations' strongest Bragg peak is over half a perfect crystal's. Glassy ones have 0.15 to 0.4 of it, and some lie between.", "The hybrid's gaps of these glasses can miss those of real films by about 2 eV either way. Silica's is 9.9 eV against a measured 8.9 (Afanas'ev and Stesmans, 2000), and MgO's barriers on GaN are 2.3 eV for holes and 0.1 for electrons, against a measured 1.2 and 2.8 (Supardan and colleagues, 2019)."], "quench_ps": 13.8, "partly_crystallised": false, "strongest_bragg_peak_of_the_cations": 0.201, "barriers_ev": {"electrons": 1.843, "holes": 0.329}, "r2scan_gap_at_one_k_point_ev": 1.816, "largest_force_left_ev_angstrom": 0.093, "structure_from_learned_potential": {"lattice_angstrom": [[9.567, 5.524, 0.0], [-9.567, 5.524, 0.0], [0.0, 0.0, 47.851]], "sites_fractional": [["Ga", 0.0023, 0.501, 0.5842], ["Ga", 0.1677, 0.8341, 0.5789], ["Ga", 0.0073, 0.9988, 0.5842], ["Ga", 0.1621, 0.3285, 0.5867], ["Ga", 0.3319, 0.6684, 0.5865], ["Ga", 0.3334, 0.1675, 0.5889], ["Ga", 0.5024, 0.5027, 0.5867], ["Ga", 0.6757, 0.8409, 0.5861], ["Ga", 0.5045, 0.9987, 0.5897], ["Ga", 0.6662, 0.3333, 0.5892], ["Ga", 0.8315, 0.6621, 0.5878], ["Ga", 0.8379, 0.1712, 0.5868], ["N", 0.1688, 0.6684, 0.5714], ["N", 0.338, 0.0016, 0.5747], ["N", 0.1725, 0.1674, 0.5721], ["N", 0.3318, 0.4997, 0.574], ["N", 0.5029, 0.8349, 0.5737], ["N", 0.5016, 0.3341, 0.5743], ["N", 0.6695, 0.6696, 0.5734], ["N", 0.8411, 0.0059, 0.5728], ["N", 0.6668, 0.1668, 0.5746], ["N", 0.8309, 0.4966, 0.5734], ["N", 0.9974, 0.8262, 0.5716], ["N", 0.0009, 0.3335, 0.5719], ["Ga", 0.1671, 0.6653, 0.5306], ["Ga", 0.3367, 0.003, 0.5321], ["Ga", 0.1683, 0.1675, 0.532], ["Ga", 0.3331, 0.4995, 0.5327], ["Ga", 0.5005, 0.834, 0.5327], ["Ga", 0.5007, 0.3336, 0.533], ["Ga", 0.667, 0.667, 0.5325], ["Ga", 0.8341, 0.0012, 0.532], ["Ga", 0.6669, 0.1672, 0.5331], ["Ga", 0.8319, 0.4991, 0.5325], ["Ga", 0.9976, 0.8318, 0.5309], ["Ga", 0.0001, 0.3324, 0.5317], ["N", 0.0, 0.5, 0.5187], ["N", 0.1667, 0.8333, 0.5187], ["N", 0.0, 0.0, 0.5187], ["N", 0.1667, 0.3333, 0.5187], ["N", 0.3333, 0.6667, 0.5187], ["N", 0.3333, 0.1667, 0.5187], ["N", 0.5, 0.5, 0.5187], ["N", 0.6667, 0.8333, 0.5187], ["N", 0.5, 0.0, 0.5187], ["N", 0.6667, 0.3333, 0.5187], ["N", 0.8333, 0.6667, 0.5187], ["N", 0.8333, 0.1667, 0.5187], ["Ga", 0.0, 0.5, 0.4778], ["Ga", 0.1667, 0.8333, 0.4778], ["Ga", 0.0, 0.0, 0.4778], ["Ga", 0.1667, 0.3333, 0.4778], ["Ga", 0.3333, 0.6667, 0.4778], ["Ga", 0.3333, 0.1667, 0.4778], ["Ga", 0.5, 0.5, 0.4778], ["Ga", 0.6667, 0.8333, 0.4778], ["Ga", 0.5, 0.0, 0.4778], ["Ga", 0.6667, 0.3333, 0.4778], ["Ga", 0.8333, 0.6667, 0.4778], ["Ga", 0.8333, 0.1667, 0.4778], ["N", 0.1667, 0.6667, 0.4644], ["N", 0.3333, 1.0, 0.4644], ["N", 0.1667, 0.1667, 0.4644], ["N", 0.3333, 0.5, 0.4644], ["N", 0.5, 0.8333, 0.4644], ["N", 0.5, 0.3333, 0.4644], ["N", 0.6667, 0.6667, 0.4644], ["N", 0.8333, 1.0, 0.4644], ["N", 0.6667, 0.1667, 0.4644], ["N", 0.8333, 0.5, 0.4644], ["N", 0.0, 0.8333, 0.4644], ["N", 1.0, 0.3333, 0.4644], ["Ga", 0.1667, 0.6667, 0.4235], ["Ga", 0.3333, 1.0, 0.4235], ["Ga", 0.1667, 0.1667, 0.4235], ["Ga", 0.3333, 0.5, 0.4235], ["Ga", 0.5, 0.8333, 0.4235], ["Ga", 0.5, 0.3333, 0.4235], ["Ga", 0.6667, 0.6667, 0.4235], ["Ga", 0.8333, 1.0, 0.4235], ["Ga", 0.6667, 0.1667, 0.4235], ["Ga", 0.8333, 0.5, 0.4235], ["Ga", 0.0, 0.8333, 0.4235], ["Ga", 1.0, 0.3333, 0.4235], ["N", 0.0, 0.5, 0.4101], ["N", 0.1667, 0.8333, 0.4101], ["N", 0.0, 0.0, 0.4101], ["N", 0.1667, 0.3333, 0.4101], ["N", 0.3333, 0.6667, 0.4101], ["N", 0.3333, 0.1667, 0.4101], ["N", 0.5, 0.5, 0.4101], ["N", 0.6667, 0.8333, 0.4101], ["N", 0.5, 0.0, 0.4101], ["N", 0.6667, 0.3333, 0.4101], ["N", 0.8333, 0.6667, 0.4101], ["N", 0.8333, 0.1667, 0.4101], ["Ga", 0.0, 0.5, 0.3692], ["Ga", 0.1667, 0.8333, 0.3692], ["Ga", 0.0, 0.0, 0.3692], ["Ga", 0.1667, 0.3333, 0.3692], ["Ga", 0.3333, 0.6667, 0.3692], ["Ga", 0.3333, 0.1667, 0.3692], ["Ga", 0.5, 0.5, 0.3692], ["Ga", 0.6667, 0.8333, 0.3692], ["Ga", 0.5, 0.0, 0.3692], ["Ga", 0.6667, 0.3333, 0.3692], ["Ga", 0.8333, 0.6667, 0.3692], ["Ga", 0.8333, 0.1667, 0.3692], ["N", 0.1667, 0.6667, 0.3559], ["N", 0.3333, 1.0, 0.3559], ["N", 0.1667, 0.1667, 0.3559], ["N", 0.3333, 0.5, 0.3559], ["N", 0.5, 0.8333, 0.3559], ["N", 0.5, 0.3333, 0.3559], ["N", 0.6667, 0.6667, 0.3559], ["N", 0.8333, 1.0, 0.3559], ["N", 0.6667, 0.1667, 0.3559], ["N", 0.8333, 0.5, 0.3559], ["N", 0.0, 0.8333, 0.3559], ["N", 1.0, 0.3333, 0.3559], ["H", 0.3333, 1.0, 0.3346], ["H", 0.1667, 0.1667, 0.3346], ["H", 0.3333, 0.5, 0.3346], ["H", 0.5, 0.8333, 0.3346], ["H", 0.6667, 0.6667, 0.3346], ["H", 0.6667, 0.1667, 0.3346], ["H", 0.8333, 0.5, 0.3346], ["H", 0.0, 0.8333, 0.3346], ["H", 1.0, 0.3333, 0.3346], ["Ga", 0.9993, 0.4989, 0.0006], ["Ga", 0.1735, 0.8363, 0.9984], ["Ga", 0.0011, 0.9995, 0.0067], ["Ga", 0.167, 0.3335, 0.9992], ["Ga", 0.3344, 0.6667, 0.0069], ["Ga", 0.3343, 0.1619, 0.9975], ["Ga", 0.5007, 0.4986, 0.9977], ["Ga", 0.6659, 0.8298, 0.998], ["Ga", 0.5028, 0.0022, 0.9977], ["Ga", 0.6673, 0.3331, 0.0069], ["Ga", 0.8324, 0.6687, 0.9998], ["Ga", 0.8376, 0.1676, 0.9984], ["N", 0.1669, 0.6672, 0.0139], ["N", 0.3376, 0.0003, 0.0132], ["N", 0.1699, 0.1671, 0.0132], ["N", 0.3357, 0.4993, 0.0134], ["N", 0.5022, 0.8356, 0.0131], ["N", 0.498, 0.3314, 0.013], ["N", 0.6641, 0.6645, 0.0133], ["N", 0.8319, 0.9976, 0.0132], ["N", 0.67, 0.1663, 0.0133], ["N", 0.8333, 0.5022, 0.0142], ["N", 0.0043, 0.8329, 0.0135], ["N", 0.001, 0.3329, 0.0138], ["Ga", 0.1656, 0.6671, 0.0549], ["Ga", 0.3342, 0.0003, 0.0535], ["Ga", 0.1689, 0.1682, 0.0545], ["Ga", 0.3339, 0.4985, 0.0547], ["Ga", 0.5021, 0.8355, 0.0544], ["Ga", 0.498, 0.3331, 0.0544], ["Ga", 0.6659, 0.6663, 0.0537], ["Ga", 0.8316, 0.9996, 0.0545], ["Ga", 0.667, 0.1649, 0.0546], ["Ga", 0.8345, 0.5016, 0.0551], ["Ga", 0.0008, 0.8319, 0.0547], ["Ga", 0.0001, 0.3329, 0.054], ["N", 0.0, 0.5, 0.0677], ["N", 0.1667, 0.8333, 0.0677], ["N", 0.0, 0.0, 0.0677], ["N", 0.1667, 0.3333, 0.0677], ["N", 0.3333, 0.6667, 0.0677], ["N", 0.3333, 0.1667, 0.0677], ["N", 0.5, 0.5, 0.0677], ["N", 0.6667, 0.8333, 0.0677], ["N", 0.5, 0.0, 0.0677], ["N", 0.6667, 0.3333, 0.0677], ["N", 0.8333, 0.6667, 0.0677], ["N", 0.8333, 0.1667, 0.0677], ["Ga", 0.0, 0.5, 0.1086], ["Ga", 0.1667, 0.8333, 0.1086], ["Ga", 0.0, 0.0, 0.1086], ["Ga", 0.1667, 0.3333, 0.1086], ["Ga", 0.3333, 0.6667, 0.1086], ["Ga", 0.3333, 0.1667, 0.1086], ["Ga", 0.5, 0.5, 0.1086], ["Ga", 0.6667, 0.8333, 0.1086], ["Ga", 0.5, 0.0, 0.1086], ["Ga", 0.6667, 0.3333, 0.1086], ["Ga", 0.8333, 0.6667, 0.1086], ["Ga", 0.8333, 0.1667, 0.1086], ["N", 0.1667, 0.6667, 0.1219], ["N", 0.3333, 1.0, 0.1219], ["N", 0.1667, 0.1667, 0.1219], ["N", 0.3333, 0.5, 0.1219], ["N", 0.5, 0.8333, 0.1219], ["N", 0.5, 0.3333, 0.1219], ["N", 0.6667, 0.6667, 0.1219], ["N", 0.8333, 1.0, 0.1219], ["N", 0.6667, 0.1667, 0.1219], ["N", 0.8333, 0.5, 0.1219], ["N", 0.0, 0.8333, 0.1219], ["N", 1.0, 0.3333, 0.1219], ["Ga", 0.1667, 0.6667, 0.1628], ["Ga", 0.3333, 1.0, 0.1628], ["Ga", 0.1667, 0.1667, 0.1628], ["Ga", 0.3333, 0.5, 0.1628], ["Ga", 0.5, 0.8333, 0.1628], ["Ga", 0.5, 0.3333, 0.1628], ["Ga", 0.6667, 0.6667, 0.1628], ["Ga", 0.8333, 1.0, 0.1628], ["Ga", 0.6667, 0.1667, 0.1628], ["Ga", 0.8333, 0.5, 0.1628], ["Ga", 0.0, 0.8333, 0.1628], ["Ga", 1.0, 0.3333, 0.1628], ["N", 0.0, 0.5, 0.1762], ["N", 0.1667, 0.8333, 0.1762], ["N", 0.0, 0.0, 0.1762], ["N", 0.1667, 0.3333, 0.1762], ["N", 0.3333, 0.6667, 0.1762], ["N", 0.3333, 0.1667, 0.1762], ["N", 0.5, 0.5, 0.1762], ["N", 0.6667, 0.8333, 0.1762], ["N", 0.5, 0.0, 0.1762], ["N", 0.6667, 0.3333, 0.1762], ["N", 0.8333, 0.6667, 0.1762], ["N", 0.8333, 0.1667, 0.1762], ["Ga", 0.0, 0.5, 0.2171], ["Ga", 0.1667, 0.8333, 0.2171], ["Ga", 0.0, 0.0, 0.2171], ["Ga", 0.1667, 0.3333, 0.2171], ["Ga", 0.3333, 0.6667, 0.2171], ["Ga", 0.3333, 0.1667, 0.2171], ["Ga", 0.5, 0.5, 0.2171], ["Ga", 0.6667, 0.8333, 0.2171], ["Ga", 0.5, 0.0, 0.2171], ["Ga", 0.6667, 0.3333, 0.2171], ["Ga", 0.8333, 0.6667, 0.2171], ["Ga", 0.8333, 0.1667, 0.2171], ["N", 0.1667, 0.6667, 0.2305], ["N", 0.3333, 1.0, 0.2305], ["N", 0.1667, 0.1667, 0.2305], ["N", 0.3333, 0.5, 0.2305], ["N", 0.5, 0.8333, 0.2305], ["N", 0.5, 0.3333, 0.2305], ["N", 0.6667, 0.6667, 0.2305], ["N", 0.8333, 1.0, 0.2305], ["N", 0.6667, 0.1667, 0.2305], ["N", 0.8333, 0.5, 0.2305], ["N", 0.0, 0.8333, 0.2305], ["N", 1.0, 0.3333, 0.2305], ["H", 0.3333, 1.0, 0.2518], ["H", 0.1667, 0.1667, 0.2518], ["H", 0.3333, 0.5, 0.2518], ["H", 0.5, 0.8333, 0.2518], ["H", 0.6667, 0.6667, 0.2518], ["H", 0.6667, 0.1667, 0.2518], ["H", 0.8333, 0.5, 0.2518], ["H", 0.0, 0.8333, 0.2518], ["H", 1.0, 0.3333, 0.2518], ["Zn", 0.1907, 0.002, 0.8806], ["O", 0.6723, 0.3341, 0.6293], ["O", 0.013, 0.9943, 0.8718], ["Y", 0.3571, 0.3388, 0.7777], ["O", 0.654, 0.3416, 0.8559], ["Y", 0.0974, 0.0818, 0.8275], ["Zn", 0.9066, 0.3763, 0.7623], ["O", 0.1498, 0.3211, 0.9062], ["Y", 0.0087, 0.3496, 0.9363], ["O", 0.3388, 0.3538, 0.7304], ["O", 0.0645, 0.8853, 0.8046], ["O", 0.6784, 0.7229, 0.8501], ["Y", 0.9878, 0.2019, 0.8742], ["O", 0.1739, 0.3379, 0.9619], ["Y", 0.319, 0.3428, 0.6495], ["O", 0.9903, 0.5046, 0.9634], ["Y", 0.9967, 0.6663, 0.8139], ["O", 0.231, 0.7635, 0.8301], ["Y", 0.7163, 0.0584, 0.805], ["O", 0.6619, 0.5227, 0.7121], ["Y", 0.7939, 0.847, 0.7051], ["O", 0.3003, 0.0985, 0.7721], ["O", 0.0113, 0.4131, 0.8539], ["O", 0.8356, 0.654, 0.626], ["O", 0.033, 0.977, 0.6208], ["O", 0.5212, 0.0116, 0.9601], ["O", 0.3067, 0.6171, 0.735], ["Y", 0.7129, 0.0849, 0.7187], ["O", 0.6635, 0.2346, 0.6999], ["O", 0.5002, 0.9272, 0.9028], ["O", 0.1226, 0.2029, 0.7869], ["O", 0.5193, 0.0097, 0.629], ["O", 0.324, 0.6862, 0.6246], ["Y", 0.6628, 0.6528, 0.9341], ["Y", 0.5019, 0.7859, 0.7619], ["Y", 0.1532, 0.6673, 0.748], ["O", 0.5776, 0.3464, 0.7636], ["O", 0.0274, 0.0526, 0.7234], ["O", 0.1947, 0.2911, 0.8491], ["Y", 0.4401, 0.2915, 0.8634], ["O", 0.1547, 0.1891, 0.6774], ["Y", 0.5081, 0.6946, 0.6444], ["O", 0.4786, 0.3791, 0.8182], ["O", 0.8361, 0.2906, 0.7966], ["O", 0.4923, 0.3424, 0.6735], ["Y", 0.149, 0.9646, 0.693], ["Y", 0.9748, 0.0902, 0.6484], ["O", 0.6737, 0.0114, 0.7619], ["Y", 0.0784, 0.3656, 0.8129], ["Zn", 0.3349, 0.9924, 0.7429], ["Y", 0.6992, 0.527, 0.6617], ["O", 0.7086, 0.8314, 0.9037], ["O", 0.7862, 0.0333, 0.6795], ["Y", 0.8527, 0.7685, 0.8751], ["Y", 0.1657, 0.6745, 0.8742], ["O", 0.34, 0.8535, 0.7683], ["O", 0.542, 0.8107, 0.8129], ["Y", 0.5115, 0.2963, 0.7191], ["Y", 0.0018, 0.6745, 0.9359], ["O", 0.6334, 0.6793, 0.6768], ["Y", 0.1198, 0.2671, 0.7166], ["Y", 0.7446, 0.5806, 0.754], ["O", 0.496, 0.4852, 0.9598], ["Y", 0.3311, 0.975, 0.8079], ["Zn", 0.2881, 0.4458, 0.8769], ["Y", 0.154, 0.6165, 0.6554], ["O", 0.0721, 0.5475, 0.7873], ["O", 0.1537, 0.8113, 0.6621], ["Zn", 0.9984, 0.8093, 0.6413], ["O", 0.6903, 0.8664, 0.6244], ["O", 0.6588, 0.8245, 0.9604], ["O", 0.3412, 0.1514, 0.9028], ["O", 0.5899, 0.8255, 0.7193], ["Zn", 0.8513, 0.4016, 0.7067], ["O", 0.9566, 0.6454, 0.858], ["Y", 0.3533, 0.9895, 0.9305], ["O", 0.3221, 0.5343, 0.674], ["O", 0.8102, 0.6145, 0.908], ["Zn", 0.8585, 0.3613, 0.6396], ["O", 0.1324, 0.8551, 0.7334], ["O", 0.4509, 0.4489, 0.8958], ["O", 0.0342, 0.5327, 0.9082], ["O", 0.3514, 0.1763, 0.6273], ["O", 0.8392, 0.2195, 0.9029], ["O", 0.9136, 0.489, 0.6719], ["O", 0.1378, 0.2888, 0.6241], ["O", 0.3456, 0.6365, 0.8668], ["Zn", 0.336, 0.6747, 0.8202], ["O", 0.2852, 0.0774, 0.8439], ["Y", 0.5786, 0.61, 0.8125], ["Y", 0.4609, 0.5797, 0.7117], ["O", 0.8448, 0.1829, 0.6264], ["O", 0.8367, 0.6828, 0.9625], ["O", 0.9092, 0.1177, 0.831], ["O", 0.3773, 0.0723, 0.7049], ["O", 0.1658, 0.8377, 0.9019], ["Y", 0.3224, 0.3119, 0.932], ["Y", 0.0524, 0.9658, 0.7616], ["Y", 0.6805, 0.9989, 0.9318], ["O", 0.1851, 0.8347, 0.9608], ["O", 0.9141, 0.5246, 0.7397], ["O", 0.5066, 0.5163, 0.6257], ["O", 0.9459, 0.8876, 0.6733], ["O", 0.5497, 0.6046, 0.766], ["O", 0.3343, 0.1531, 0.96], ["Y", 0.5553, 0.81, 0.8712], ["O", 0.0235, 0.507, 0.6215], ["O", 0.8449, 0.1637, 0.9609], ["Zn", 0.6855, 0.0195, 0.6439], ["O", 0.7737, 0.573, 0.8014], ["Y", 0.4968, 0.1616, 0.6551], ["Y", 0.6509, 0.3303, 0.8077], ["Y", 0.845, 0.4229, 0.8792], ["O", 0.926, 0.2791, 0.728], ["O", 0.3167, 0.5088, 0.8046], ["O", 0.846, 0.8031, 0.7478], ["O", 0.5516, 0.1009, 0.815]]}, "structure_after_r2scan": {"lattice_angstrom": [[9.567, 5.524, 0.0], [-9.567, 5.524, 0.0], [0.0, 0.0, 47.851]], "sites_fractional": [["Ga", 0.0003, 0.5004, 0.5844], ["Ga", 0.1662, 0.8338, 0.5796], ["Ga", 0.0055, 0.9986, 0.5843], ["Ga", 0.1601, 0.3278, 0.5867], ["Ga", 0.3296, 0.668, 0.5866], ["Ga", 0.3317, 0.1679, 0.5889], ["Ga", 0.4999, 0.5028, 0.5869], ["Ga", 0.6733, 0.8404, 0.5864], ["Ga", 0.5024, 0.9988, 0.5894], ["Ga", 0.664, 0.3329, 0.5894], ["Ga", 0.8291, 0.6612, 0.5878], ["Ga", 0.8359, 0.1713, 0.5868], ["N", 0.1667, 0.668, 0.5714], ["N", 0.3363, 0.0017, 0.5745], ["N", 0.1707, 0.1668, 0.572], ["N", 0.3297, 0.4994, 0.5739], ["N", 0.5009, 0.8346, 0.5736], ["N", 0.5002, 0.3347, 0.5743], ["N", 0.6675, 0.6696, 0.5734], ["N", 0.8392, 0.0056, 0.5729], ["N", 0.6652, 0.1669, 0.5743], ["N", 0.8291, 0.4962, 0.5733], ["N", 0.9959, 0.8258, 0.5717], ["N", 0.9992, 0.3335, 0.5719], ["Ga", 0.1669, 0.6655, 0.5309], ["Ga", 0.3363, 0.0028, 0.5324], ["Ga", 0.1682, 0.1676, 0.5321], ["Ga", 0.3327, 0.4994, 0.5329], ["Ga", 0.5003, 0.834, 0.5328], ["Ga", 0.5006, 0.3338, 0.5333], ["Ga", 0.6667, 0.6671, 0.5327], ["Ga", 0.8338, 0.0012, 0.5323], ["Ga", 0.6667, 0.1673, 0.5333], ["Ga", 0.8316, 0.499, 0.5327], ["Ga", 0.9975, 0.8317, 0.5311], ["Ga", 0.9999, 0.3325, 0.5319], ["N", 0.0, 0.5, 0.5187], ["N", 0.1667, 0.8333, 0.5187], ["N", 0.0, 0.0, 0.5187], ["N", 0.1667, 0.3333, 0.5187], ["N", 0.3333, 0.6667, 0.5187], ["N", 0.3333, 0.1667, 0.5187], ["N", 0.5, 0.5, 0.5187], ["N", 0.6667, 0.8333, 0.5187], ["N", 0.5, 0.0, 0.5187], ["N", 0.6667, 0.3333, 0.5187], ["N", 0.8333, 0.6667, 0.5187], ["N", 0.8333, 0.1667, 0.5187], ["Ga", 0.0, 0.5, 0.4778], ["Ga", 0.1667, 0.8333, 0.4778], ["Ga", 0.0, 0.0, 0.4778], ["Ga", 0.1667, 0.3333, 0.4778], ["Ga", 0.3333, 0.6667, 0.4778], ["Ga", 0.3333, 0.1667, 0.4778], ["Ga", 0.5, 0.5, 0.4778], ["Ga", 0.6667, 0.8333, 0.4778], ["Ga", 0.5, 0.0, 0.4778], ["Ga", 0.6667, 0.3333, 0.4778], ["Ga", 0.8333, 0.6667, 0.4778], ["Ga", 0.8333, 0.1667, 0.4778], ["N", 0.1667, 0.6667, 0.4644], ["N", 0.3333, 1.0, 0.4644], ["N", 0.1667, 0.1667, 0.4644], ["N", 0.3333, 0.5, 0.4644], ["N", 0.5, 0.8333, 0.4644], ["N", 0.5, 0.3333, 0.4644], ["N", 0.6667, 0.6667, 0.4644], ["N", 0.8333, 1.0, 0.4644], ["N", 0.6667, 0.1667, 0.4644], ["N", 0.8333, 0.5, 0.4644], ["N", 0.0, 0.8333, 0.4644], ["N", 1.0, 0.3333, 0.4644], ["Ga", 0.1667, 0.6667, 0.4235], ["Ga", 0.3333, 1.0, 0.4235], ["Ga", 0.1667, 0.1667, 0.4235], ["Ga", 0.3333, 0.5, 0.4235], ["Ga", 0.5, 0.8333, 0.4235], ["Ga", 0.5, 0.3333, 0.4235], ["Ga", 0.6667, 0.6667, 0.4235], ["Ga", 0.8333, 1.0, 0.4235], ["Ga", 0.6667, 0.1667, 0.4235], ["Ga", 0.8333, 0.5, 0.4235], ["Ga", 0.0, 0.8333, 0.4235], ["Ga", 1.0, 0.3333, 0.4235], ["N", 0.0, 0.5, 0.4101], ["N", 0.1667, 0.8333, 0.4101], ["N", 0.0, 0.0, 0.4101], ["N", 0.1667, 0.3333, 0.4101], ["N", 0.3333, 0.6667, 0.4101], ["N", 0.3333, 0.1667, 0.4101], ["N", 0.5, 0.5, 0.4101], ["N", 0.6667, 0.8333, 0.4101], ["N", 0.5, 0.0, 0.4101], ["N", 0.6667, 0.3333, 0.4101], ["N", 0.8333, 0.6667, 0.4101], ["N", 0.8333, 0.1667, 0.4101], ["Ga", 0.0, 0.5, 0.3692], ["Ga", 0.1667, 0.8333, 0.3692], ["Ga", 0.0, 0.0, 0.3692], ["Ga", 0.1667, 0.3333, 0.3692], ["Ga", 0.3333, 0.6667, 0.3692], ["Ga", 0.3333, 0.1667, 0.3692], ["Ga", 0.5, 0.5, 0.3692], ["Ga", 0.6667, 0.8333, 0.3692], ["Ga", 0.5, 0.0, 0.3692], ["Ga", 0.6667, 0.3333, 0.3692], ["Ga", 0.8333, 0.6667, 0.3692], ["Ga", 0.8333, 0.1667, 0.3692], ["N", 0.1667, 0.6667, 0.3559], ["N", 0.3333, 1.0, 0.3559], ["N", 0.1667, 0.1667, 0.3559], ["N", 0.3333, 0.5, 0.3559], ["N", 0.5, 0.8333, 0.3559], ["N", 0.5, 0.3333, 0.3559], ["N", 0.6667, 0.6667, 0.3559], ["N", 0.8333, 1.0, 0.3559], ["N", 0.6667, 0.1667, 0.3559], ["N", 0.8333, 0.5, 0.3559], ["N", 0.0, 0.8333, 0.3559], ["N", 1.0, 0.3333, 0.3559], ["H", 0.3333, 1.0, 0.3346], ["H", 0.1667, 0.1667, 0.3346], ["H", 0.3333, 0.5, 0.3346], ["H", 0.5, 0.8333, 0.3346], ["H", 0.6667, 0.6667, 0.3346], ["H", 0.6667, 0.1667, 0.3346], ["H", 0.8333, 0.5, 0.3346], ["H", 0.0, 0.8333, 0.3346], ["H", 1.0, 0.3333, 0.3346], ["Ga", 0.9981, 0.4988, 0.0001], ["Ga", 0.1721, 0.8361, 0.9979], ["Ga", 0.0005, 0.9998, 0.0063], ["Ga", 0.1653, 0.3338, 0.9987], ["Ga", 0.3338, 0.667, 0.0064], ["Ga", 0.3328, 0.1618, 0.997], ["Ga", 0.4991, 0.4982, 0.9973], ["Ga", 0.6649, 0.8302, 0.9978], ["Ga", 0.5009, 0.0021, 0.9972], ["Ga", 0.6668, 0.3335, 0.0064], ["Ga", 0.8311, 0.6689, 0.9996], ["Ga", 0.8362, 0.1675, 0.998], ["N", 0.1661, 0.667, 0.0136], ["N", 0.3361, 0.0002, 0.013], ["N", 0.169, 0.1677, 0.0131], ["N", 0.3345, 0.4994, 0.0132], ["N", 0.5013, 0.8361, 0.013], ["N", 0.4974, 0.3313, 0.0128], ["N", 0.6628, 0.6645, 0.0132], ["N", 0.8315, 0.998, 0.0131], ["N", 0.6686, 0.1663, 0.0131], ["N", 0.8325, 0.5026, 0.0141], ["N", 0.0033, 0.8333, 0.0134], ["N", 0.9997, 0.3329, 0.0136], ["Ga", 0.1654, 0.6671, 0.0546], ["Ga", 0.334, 0.0002, 0.0532], ["Ga", 0.1687, 0.1683, 0.0542], ["Ga", 0.3337, 0.4985, 0.0543], ["Ga", 0.5019, 0.8356, 0.0542], ["Ga", 0.4978, 0.3331, 0.0541], ["Ga", 0.6656, 0.6662, 0.0534], ["Ga", 0.8316, 0.9997, 0.0543], ["Ga", 0.6668, 0.1649, 0.0542], ["Ga", 0.8343, 0.5016, 0.0548], ["Ga", 0.0008, 0.8321, 0.0544], ["Ga", 0.9999, 0.3329, 0.0537], ["N", 0.0, 0.5, 0.0677], ["N", 0.1667, 0.8333, 0.0677], ["N", 0.0, 0.0, 0.0677], ["N", 0.1667, 0.3333, 0.0677], ["N", 0.3333, 0.6667, 0.0677], ["N", 0.3333, 0.1667, 0.0677], ["N", 0.5, 0.5, 0.0677], ["N", 0.6667, 0.8333, 0.0677], ["N", 0.5, 0.0, 0.0677], ["N", 0.6667, 0.3333, 0.0677], ["N", 0.8333, 0.6667, 0.0677], ["N", 0.8333, 0.1667, 0.0677], ["Ga", 0.0, 0.5, 0.1086], ["Ga", 0.1667, 0.8333, 0.1086], ["Ga", 0.0, 0.0, 0.1086], ["Ga", 0.1667, 0.3333, 0.1086], ["Ga", 0.3333, 0.6667, 0.1086], ["Ga", 0.3333, 0.1667, 0.1086], ["Ga", 0.5, 0.5, 0.1086], ["Ga", 0.6667, 0.8333, 0.1086], ["Ga", 0.5, 0.0, 0.1086], ["Ga", 0.6667, 0.3333, 0.1086], ["Ga", 0.8333, 0.6667, 0.1086], ["Ga", 0.8333, 0.1667, 0.1086], ["N", 0.1667, 0.6667, 0.1219], ["N", 0.3333, 1.0, 0.1219], ["N", 0.1667, 0.1667, 0.1219], ["N", 0.3333, 0.5, 0.1219], ["N", 0.5, 0.8333, 0.1219], ["N", 0.5, 0.3333, 0.1219], ["N", 0.6667, 0.6667, 0.1219], ["N", 0.8333, 1.0, 0.1219], ["N", 0.6667, 0.1667, 0.1219], ["N", 0.8333, 0.5, 0.1219], ["N", 0.0, 0.8333, 0.1219], ["N", 1.0, 0.3333, 0.1219], ["Ga", 0.1667, 0.6667, 0.1628], ["Ga", 0.3333, 1.0, 0.1628], ["Ga", 0.1667, 0.1667, 0.1628], ["Ga", 0.3333, 0.5, 0.1628], ["Ga", 0.5, 0.8333, 0.1628], ["Ga", 0.5, 0.3333, 0.1628], ["Ga", 0.6667, 0.6667, 0.1628], ["Ga", 0.8333, 1.0, 0.1628], ["Ga", 0.6667, 0.1667, 0.1628], ["Ga", 0.8333, 0.5, 0.1628], ["Ga", 0.0, 0.8333, 0.1628], ["Ga", 1.0, 0.3333, 0.1628], ["N", 0.0, 0.5, 0.1762], ["N", 0.1667, 0.8333, 0.1762], ["N", 0.0, 0.0, 0.1762], ["N", 0.1667, 0.3333, 0.1762], ["N", 0.3333, 0.6667, 0.1762], ["N", 0.3333, 0.1667, 0.1762], ["N", 0.5, 0.5, 0.1762], ["N", 0.6667, 0.8333, 0.1762], ["N", 0.5, 0.0, 0.1762], ["N", 0.6667, 0.3333, 0.1762], ["N", 0.8333, 0.6667, 0.1762], ["N", 0.8333, 0.1667, 0.1762], ["Ga", 0.0, 0.5, 0.2171], ["Ga", 0.1667, 0.8333, 0.2171], ["Ga", 0.0, 0.0, 0.2171], ["Ga", 0.1667, 0.3333, 0.2171], ["Ga", 0.3333, 0.6667, 0.2171], ["Ga", 0.3333, 0.1667, 0.2171], ["Ga", 0.5, 0.5, 0.2171], ["Ga", 0.6667, 0.8333, 0.2171], ["Ga", 0.5, 0.0, 0.2171], ["Ga", 0.6667, 0.3333, 0.2171], ["Ga", 0.8333, 0.6667, 0.2171], ["Ga", 0.8333, 0.1667, 0.2171], ["N", 0.1667, 0.6667, 0.2305], ["N", 0.3333, 1.0, 0.2305], ["N", 0.1667, 0.1667, 0.2305], ["N", 0.3333, 0.5, 0.2305], ["N", 0.5, 0.8333, 0.2305], ["N", 0.5, 0.3333, 0.2305], ["N", 0.6667, 0.6667, 0.2305], ["N", 0.8333, 1.0, 0.2305], ["N", 0.6667, 0.1667, 0.2305], ["N", 0.8333, 0.5, 0.2305], ["N", 0.0, 0.8333, 0.2305], ["N", 1.0, 0.3333, 0.2305], ["H", 0.3333, 1.0, 0.2518], ["H", 0.1667, 0.1667, 0.2518], ["H", 0.3333, 0.5, 0.2518], ["H", 0.5, 0.8333, 0.2518], ["H", 0.6667, 0.6667, 0.2518], ["H", 0.6667, 0.1667, 0.2518], ["H", 0.8333, 0.5, 0.2518], ["H", 0.0, 0.8333, 0.2518], ["H", 1.0, 0.3333, 0.2518], ["Zn", 0.1769, 0.9975, 0.8805], ["O", 0.6664, 0.3329, 0.6291], ["O", 0.998, 0.9874, 0.871], ["Y", 0.3452, 0.3329, 0.7774], ["O", 0.6417, 0.3378, 0.8557], ["Y", 0.0822, 0.0755, 0.8269], ["Zn", 0.9019, 0.3806, 0.7631], ["O", 0.1374, 0.3132, 0.9059], ["Y", 0.0003, 0.3463, 0.9355], ["O", 0.3287, 0.3524, 0.7298], ["O", 0.0527, 0.8803, 0.8036], ["O", 0.6617, 0.7178, 0.8498], ["Y", 0.9742, 0.1946, 0.8737], ["O", 0.1687, 0.3389, 0.9615], ["Y", 0.3124, 0.3431, 0.6499], ["O", 0.9833, 0.5018, 0.963], ["Y", 0.9832, 0.6607, 0.8132], ["O", 0.2162, 0.7599, 0.8297], ["Y", 0.7029, 0.0597, 0.805], ["O", 0.6543, 0.52, 0.7119], ["Y", 0.7853, 0.8473, 0.7051], ["O", 0.2877, 0.0961, 0.771], ["O", 0.9991, 0.409, 0.8539], ["O", 0.8274, 0.6524, 0.6259], ["O", 0.0279, 0.9758, 0.6208], ["O", 0.5146, 0.0108, 0.9596], ["O", 0.2978, 0.6209, 0.7341], ["Y", 0.7091, 0.0884, 0.7189], ["O", 0.6563, 0.2355, 0.6999], ["O", 0.4922, 0.927, 0.9026], ["O", 0.1107, 0.1997, 0.7866], ["O", 0.5139, 0.0118, 0.6285], ["O", 0.3176, 0.6864, 0.6244], ["Y", 0.6583, 0.6537, 0.9343], ["Y", 0.4931, 0.7896, 0.7614], ["Y", 0.1435, 0.6677, 0.7475], ["O", 0.5631, 0.3463, 0.7636], ["O", 0.0137, 0.0503, 0.7227], ["O", 0.1782, 0.286, 0.8484], ["Y", 0.4274, 0.2865, 0.8626], ["O", 0.1461, 0.187, 0.6772], ["Y", 0.5008, 0.6956, 0.6452], ["O", 0.4652, 0.3753, 0.818], ["O", 0.8242, 0.2913, 0.7972], ["O", 0.486, 0.3424, 0.6731], ["Y", 0.1394, 0.9644, 0.6927], ["Y", 0.9671, 0.0879, 0.6483], ["O", 0.6647, 0.0144, 0.7618], ["Y", 0.0694, 0.3616, 0.813], ["Zn", 0.3244, 0.9907, 0.742], ["Y", 0.6921, 0.527, 0.6623], ["O", 0.696, 0.8268, 0.9034], ["O", 0.7805, 0.0356, 0.6792], ["Y", 0.8374, 0.7613, 0.8741], ["Y", 0.1508, 0.6679, 0.8734], ["O", 0.3284, 0.8521, 0.7678], ["O", 0.5287, 0.8102, 0.8117], ["Y", 0.502, 0.2951, 0.719], ["Y", 0.9945, 0.6721, 0.9353], ["O", 0.6235, 0.6766, 0.6772], ["Y", 0.1101, 0.2655, 0.7166], ["Y", 0.7315, 0.5798, 0.7542], ["O", 0.4912, 0.4838, 0.9594], ["Y", 0.3161, 0.9712, 0.8072], ["Zn", 0.2746, 0.4412, 0.8763], ["Y", 0.1479, 0.6162, 0.6557], ["O", 0.0643, 0.5443, 0.7867], ["O", 0.1476, 0.811, 0.6618], ["Zn", 0.9909, 0.8067, 0.6414], ["O", 0.6831, 0.8668, 0.6245], ["O", 0.6544, 0.8248, 0.9603], ["O", 0.3294, 0.1466, 0.9025], ["O", 0.5829, 0.8293, 0.7187], ["Zn", 0.8441, 0.4051, 0.7074], ["O", 0.9419, 0.6388, 0.8574], ["Y", 0.3448, 0.9863, 0.9298], ["O", 0.3138, 0.5336, 0.6736], ["O", 0.8015, 0.6142, 0.908], ["Zn", 0.852, 0.3602, 0.6401], ["O", 0.1221, 0.8547, 0.7325], ["O", 0.4376, 0.4428, 0.8948], ["O", 0.0207, 0.5273, 0.9078], ["O", 0.3469, 0.1777, 0.627], ["O", 0.8282, 0.2145, 0.9028], ["O", 0.9081, 0.4886, 0.6721], ["O", 0.1327, 0.2863, 0.6237], ["O", 0.3325, 0.6335, 0.8668], ["Zn", 0.323, 0.6739, 0.8193], ["O", 0.2715, 0.0745, 0.8434], ["Y", 0.5604, 0.6061, 0.812], ["Y", 0.452, 0.5803, 0.7124], ["O", 0.8401, 0.1822, 0.6261], ["O", 0.8332, 0.6841, 0.9623], ["O", 0.8959, 0.1133, 0.8306], ["O", 0.3684, 0.0722, 0.7035], ["O", 0.1554, 0.8326, 0.9016], ["Y", 0.3144, 0.3096, 0.9312], ["Y", 0.0412, 0.9645, 0.761], ["Y", 0.6728, 0.9974, 0.9313], ["O", 0.1793, 0.8313, 0.9604], ["O", 0.903, 0.527, 0.7404], ["O", 0.4989, 0.5182, 0.6256], ["O", 0.9357, 0.8849, 0.6729], ["O", 0.5368, 0.6044, 0.7651], ["O", 0.3275, 0.1514, 0.9596], ["Y", 0.5422, 0.8048, 0.8713], ["O", 0.0171, 0.5062, 0.6217], ["O", 0.8394, 0.1612, 0.9606], ["Zn", 0.6788, 0.0216, 0.644], ["O", 0.7602, 0.5719, 0.8013], ["Y", 0.4885, 0.1596, 0.6558], ["Y", 0.6388, 0.3301, 0.8074], ["Y", 0.8317, 0.416, 0.8788], ["O", 0.921, 0.2836, 0.7282], ["O", 0.3069, 0.5066, 0.8049], ["O", 0.8357, 0.8018, 0.7472], ["O", 0.5364, 0.1009, 0.8136]]}, "definitions": "The barrier for holes is the channel's valence edge less the insulator's, and that for electrons is the insulator's conduction edge less the channel's. By our own rule, the glass's valence edge passes over one filled level for every 20 anions, which in oxides usually puts it 0.2 to 0.7 eV under the highest, and with nitrogen can put it further. Its conduction edge passes over up to as many empty levels that are spread over fewer than ten atoms.", "run_times": ["r²SCAN and HSE06 on the channel's crystal (4 atoms): 11 s on 16 vCPUs (Intel Xeon).", "melt, quench and vibrations of the glass with PET-MAD, 6 runs (108 atoms): 1,676 to 2,705 s each on 4 vCPUs (AMD EPYC).", "r²SCAN relaxation of the glass in the DFT code, 6 runs (108 atoms): 111 to 340 s each on 16 vCPUs (Intel Xeon).", "levels of the glass in the DFT code, once with HSE06 and twice with dielectric-dependent PBE0, 6 runs (108 atoms): 413 to 805 s each on 16 vCPUs (Intel Xeon).", "melt and quench of the insulator on the channel with PET-MAD, 10 runs (285 atoms): 758 to 1,518 s each on 16 vCPUs (AMD EPYC, Intel Xeon).", "r²SCAN relaxation of the stack in the DFT code, 10 runs (375 atoms): 410 to 1,072 s each on 16 vCPUs (Intel Xeon)."]}